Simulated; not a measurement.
{"formula": "Er2Mg", "space_group": "I4/mmm", "property": "plasma frequency and Fermi velocity", "method": {"name": "r²SCAN", "program": "Our DFT code and BoltzTraP2 26.3.1", "known_error": "In our tests on 28 metals, its plasma frequencies missed the measured ones by 13% in the median and were mostly too high, most of all in the magnets Fe and FeSn, at 1.7 and 2.6 times the measured."}, "notes": ["BoltzTraP2 interpolated the bands from 212 irreducible k-points. The sums over the Fermi surface are at 300 K, without spin–orbit coupling. The plasma frequency is Drude's, unscreened. All electrons are taken to have one mean free path λ, which isn't calculated. Correlations that make electrons heavier are left out.", "These are the figures of the magnetic order that is given, and can change much with that order.", "The remaining notes are on the crystal's structure and ground state.", "Er is calculated as trivalent, with its 4f electrons held in the core, so their moment and levels are left out. Its PAW file is pslibrary's, regenerated with an added f projector that was set by agreement with VASP.", "r²SCAN can give a metal moments that are too large, or that the real one lacks, and can choose the wrong order."], "structure": {"cell": {"a": 3.582, "c": 13.266}, "sites": [["Er", "4e", 0, 0, 0.3389], ["Mg", "2a", 0, 0, 0]], "relaxed_in": "r²SCAN", "starting_structure": "a calculated one from the Materials Project"}, "values": {"plasma_frequency_eV": 3.01, "rms_fermi_velocity_1e5_m_per_s": 3.71, "resistivity_times_mean_free_path_1e-16_ohm_m2": 21.6, "lowest_plasma_frequency_eV": 2.81, "highest_plasma_frequency_eV": 3.11, "resistivity_times_mean_free_path_along_best_axis_1e-16_ohm_m2": 20.9, "resistivity_times_mean_free_path_along_worst_axis_1e-16_ohm_m2": 23.2, "spin_polarisation_of_current_percent": -14}, "ground_state": {"method": "r²SCAN", "program": "our DFT code", "energy_above_hull_meV_per_atom": 12, "magnetic_order_without_4f_moments": "ferromagnetic"}, "notes_on_the_results": {"notes": ["The plasma frequency is 3.11 eV in the ab plane and 2.81 along c, with a root mean square of 3.01.", "The resistivity times λ is 20.9 × 10⁻¹⁶ Ω m² in the ab plane and 23.2 along c, with a harmonic mean of 21.6.", "The mean plasma frequency is 1.98 eV for the majority spin and 2.27 eV for the minority spin, which add in squares. In these sums the two spins have 0.31 and 0.41 states per eV and atom, with root-mean-square velocities of 3.73 and 3.69 × 10⁵ m/s. With one relaxation time, the current's spin polarisation is 14%, in favour of the minority spin.", "The remaining notes are on the crystal's structure and ground state.", "The crystal lies 12 meV per atom above another structure of this formula, one from the Materials Project in space group Cmcm."]}, "run_times": {"this_property": ["Our DFT code, r²SCAN single point with band energies (3 atoms, 2,700 k-points, bands at 100 k-points, spin-polarised): 31 s on 4 vCPUs (AMD EPYC).", "Our DFT code, r²SCAN single point with band energies, 2 runs (3 atoms, 2,700 k-points, spin-polarised): 13 s (bands at 320 k-points) and 15 s (bands at 212 k-points) on 16 vCPUs (AMD EPYC).", "BoltzTraP2, band interpolation and Boltzmann transport, 2 runs (3 atoms, 7 bands): 6 s (212 irreducible k-points) and 7 s (100 irreducible k-points) on 4 vCPUs (AMD EPYC).", "Together these used 10 vCPU-minutes."]}}